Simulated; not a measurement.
{"formula": "Mg(VO)2(PO4)2", "space_group": "P2_1/c", "property": "a calculation that gave no result", "of": {"calculation": "magnetocrystalline anisotropy", "settings": {"functional": "r2SCAN", "self-consistent": false}}, "method": {"name": "magnetocrystalline anisotropy, for the crystal as relaxed in r²SCAN+U (U = 1 eV on V)", "program": "dft"}, "notes": ["The remaining notes are on the crystal's structure and ground state.", "r²SCAN+U can choose the wrong magnetic order, or give one to a crystal that really has none.", "A U can give moments to a compound with one d electron that really has none, as it does the metal SrVO₃, and VO₂, whose ions really pair."], "structure": {"cell": {"a": 6.326, "b": 7.325, "c": 7.367, "beta": 90.28}, "sites": [["Mg", "2a", 0, 0, 0], ["V", "4e", 0.2588, 0.2197, 0.6702], ["P", "4e", 0.2503, 0.6211, 0.8741], ["O", "4e", 0.0582, 0.7489, 0.382], ["O", "4e", 0.2208, 0.0051, 0.2073], ["O", "4e", 0.2318, 0.1621, 0.8857], ["O", "4e", 0.2621, 0.508, 0.0471], ["O", "4e", 0.4438, 0.744, 0.8542]], "relaxed_in": "r²SCAN+U (U = 1 eV on V)", "starting_structure": "a guess, made by putting other elements into another crystal's structure, and relaxing or resizing it with learned potentials"}, "ground_state": {"method": "r²SCAN+U", "program": "dft", "energy_above_hull_meV_per_atom": 0, "magnetic_order": "antiferromagnetic"}, "notes_on_the_results": {"notes": ["The anisotropy is not settled, since second variation couldn't be solved, and self-consistent runs alone aren't made for an order of so low a symmetry. The finest k-mesh has 36 points, with a smearing of 0.05 eV."]}, "run_times": {"this_calculation": ["r²SCAN single point with force-theorem magnetic anisotropy, stopped by an error (30 atoms, 36 k-points, spin-polarised): 78 s on 16 vCPUs (AMD EPYC).", "r²SCAN single point (30 atoms, 36 k-points, spin-polarised): 33 s on 16 vCPUs (AMD EPYC).", "pymatgen, Ewald sums of magnetic dipoles: 2 s on 4 vCPUs (AMD EPYC).", "Together these used 30 vCPU-minutes."]}}